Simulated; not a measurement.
{"formula": "Cs2LiInBi2", "space_group": "Ibam", "property": "orbital make-up of the electronic states", "method": {"name": "r²SCAN+rVV10, with Löwdin's projections of the states", "program": "our DFT code", "known_error": "In our tests on 61 crystals, our DFT code and VASP agreed within 0.05 eV on a centre and 1 point on a share nine times in ten, but another choice of orbitals often changes a share by 10 to 60% of itself, and typically moves a centre by 0.1 eV, or by 0.3 for an early metal's d and 0.7 for a metal's p."}, "notes": ["Our DFT code projects the states on free atoms' orbitals, made orthogonal by Löwdin's method, and our own script averages over energy, so counts and shares are approximate.", "A shell's centre is the mean energy of the middle 80% of its filled states, over all its element's atoms, and its marks are the means around their 10% and 90% points. Its count includes its share of the bonds, so a formally empty shell has one too.", "Energies are from the valence-band top, and states are counted down to −17 eV. A shell may have gaps between its marks, so its centre is a mean and needn't be a level. Weight in a distant band can pull a mark far out, and the centre too.", "The shares of the highest filled and the lowest empty state are means over any states that are degenerate with them. Those within 0.3 eV can differ, since a flatter band nearby can outweigh that state.", "The rest of the states lies in shells that aren't named, such as most elements' outer s, or in no orbital, as between the atoms. At the lowest empty state it is so large that the named shells are a poor description. Most metals' empty p shells aren't projected on, so their neighbours' counts and shares take in part of that weight.", "The empty d shell of Cs isn't projected on, so the other atoms' shares take in part of that weight.", "These states are calculated without spin–orbit coupling, which would split Bi 6p, Cs 5p and In 5p, and could mix or swap the make-up of the band edges.", "The remaining notes are on the crystal's structure and ground state.", "Without spin–orbit coupling, the gap in r²SCAN+rVV10 of a compound of Pb, Bi or Po can be far wider than the real one, as it is in PbTe and Bi₂Te₃.", "With spin–orbit coupling a gap in r²SCAN+rVV10 is usually too narrow, so it needn't be nearer the real one than the gap without."], "structure": {"cell": {"a": 7.191, "b": 17.571, "c": 7.243}, "sites": [["Cs", "8j", 0.2412, 0.1716, 0], ["Li", "4a", 0, 0, 0.25], ["In", "4b", 0.5, 0, 0.25], ["Bi", "8j", 0.2411, 0.4074, 0]], "relaxed_in": "r²SCAN+rVV10", "starting_structure": "a calculated one, made by putting other elements into a structure from the Materials Project or the Crystallography Open Database and relaxing it with the learned potential PET-OMat"}, "values": {"filled_shells": {"Cs 5p": {"electrons_per_atom": 5.9, "centre_eV": -9.77, "lower_mark_eV": -10.2, "upper_mark_eV": -9.5}, "In 5s": {"electrons_per_atom": 1.2, "centre_eV": -5.32, "lower_mark_eV": -9.5, "upper_mark_eV": -4.7}, "In 5p": {"electrons_per_atom": 1.9, "centre_eV": null, "lower_mark_eV": null, "upper_mark_eV": -1.3}, "Bi 6s": {"electrons_per_atom": 1.7, "centre_eV": -10.3, "lower_mark_eV": -11.1, "upper_mark_eV": -7.6}, "Bi 6p": {"electrons_per_atom": 4.1, "centre_eV": -1.49, "lower_mark_eV": -4.0, "upper_mark_eV": -0.5}}, "shares_within_0.3_eV_of_the_valence_band_top_percent": {"Bi 6p": 93, "In 5p": 2, "the rest": 5}, "shares_within_0.3_eV_of_the_conduction_band_bottom_percent": {"Bi 6p": 35, "In 5s": 31, "In 5p": 2, "Bi 6s": 1, "the rest": 31}, "shares_of_the_highest_filled_state_percent": {"Bi 6p": 96, "the rest": 4}, "shares_of_the_lowest_empty_state_percent": {"Bi 6p": 31, "In 5s": 28, "the rest": 41}}, "ground_state": {"method": "r²SCAN+rVV10", "program": "our DFT code", "energy_above_hull_meV_per_atom": 0, "magnetic_order": "none"}, "notes_on_the_results": {"notes": ["Part of In 5p lies far down, among the s bands, which pull its lower mark down to −10.6 eV, and can pull its centre too, which comes out at −3.62 eV, so neither is given as a value.", "The highest energy at which Cs 5p holds most of the states is −9.34 eV, and the next band begins 4.15 eV above that."]}, "run_times": {"this_property": ["Our DFT code, r²SCAN+rVV10 single point with density of states (12 atoms, 5×5×5 k-mesh, 9×9×9 k-mesh for the density of states): 76 s on 16 vCPUs (Intel Xeon)."]}}